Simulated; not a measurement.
{"series": "Rh(cod)* → Rh(cyclo[CH2CH2CHCHCH2CHCHCH])* + H* (cod is 1,5-cyclooctadiene, C8H12) on Rh(111)", "what_changes": "the layer that covers the face", "about": "These values are gathered from the members' own records, and the series may have further members that aren't given here. A pair of members is compared in the methods that have both. The methods disagree on it if two put it in opposite orders, each by more than any stated margin, and it's otherwise too close to tell if one is within that margin. Signs are counted likewise. A percentage is null where the mean size is within the margin. Agreement between methods doesn't show that they're right.", "quantities": [{"quantity": "the top above the reactants, in eV", "methods_and_checks": ["Plane-wave PAW DFT. rev-vdW-DF2 made the structures and vibrations, from starts that learned potentials proposed, and r²SCAN+rVV10, optB88-vdW and RPBE are single points on those structures. optB88-vdW is close kin to rev-vdW-DF2, so their agreement shows little. RPBE has no dispersion, so it binds large fragments too weakly, to the slab and to each other. A star marks what is adsorbed. Energies are electronic, with no zero-point energy unless they say so. PET-MAD ran with D3 dispersion. A covered cell keeps its whole layer, and no barrier to getting through that is counted. Against 15 barriers of small molecules on Ru, Rh, Ir and NiAl, derived from measurements (three are those of functionals that match molecular beams, one of them RPBE), the mean absolute error was 0.41 eV (46% of the mean size) in rev-vdW-DF2, 0.50 (55%) in r²SCAN+rVV10, 0.35 (39%) in optB88-vdW and 0.16 (18%) in RPBE. On average rev-vdW-DF2 put the 7 from the gas 0.56 eV (77%) too low, the 5 splittings on the surface 0.29 eV (31%) too low and the 3 recombinations 0.28 eV (22%) too high. In rev-vdW-DF2, 29 differences between them of over 0.2 eV (0.87 on average) were 58% off, and 86% had the right sign. So rev-vdW-DF2 missed our pass mark (0.2 eV and 25%, with differences under 50% off and 85% right in sign). RPBE met it. Trends between faces are barely tested. No measured case had a halogen, a precursor or a large ligand, or was on Mo or a silicide. That check is of clean faces. Among spectators only two values were checked, water's binding among O on Ru and CO's barrier to burning among O on Rh (with 0.44 of a layer, against the measured 0.5), and the mean absolute error was 0.18 eV (20% of the mean size) in rev-vdW-DF2, 0.33 (37%) in r²SCAN+rVV10, 0.18 (21%) in optB88-vdW and 0.27 (30%) in RPBE. These are too few for a pass."], "members": [{"member": "none", "rev-vdW-DF2": 0.98, "r²SCAN+rVV10": 0.9, "optB88-vdW": 1.06, "RPBE": 1.36}, {"member": "N*, 4 in the cell, or 4.0 a nm²", "note": "Its own record lists doubts.", "rev-vdW-DF2": 1.1, "r²SCAN+rVV10": 1.15, "optB88-vdW": 1.18, "RPBE": 1.32}], "agreement": {"margin": 0.05, "all methods but RPBE": {"on_each_member's_sign": {"agree": 2, "disagree": 0}, "on_each_pair's_order": {"agree": 1, "disagree": 0}}, "all methods": {"on_each_member's_sign": {"agree": 2, "disagree": 0}, "on_each_pair's_order": {"agree": 0, "disagree": 0, "too_close_to_tell": 1}}, "r²SCAN+rVV10 against rev-vdW-DF2": {"on_each_member's_sign": {"agree": 2, "disagree": 0}, "on_each_pair's_order": {"agree": 1, "disagree": 0}, "mean_difference": -0.015, "mean_absolute_difference_as_percent_of_the_mean_size": 6.2, "mean_absolute_difference_in_changes_between_members_as_percent_of_their_mean_size": 108.3}, "optB88-vdW against rev-vdW-DF2": {"on_each_member's_sign": {"agree": 2, "disagree": 0}, "on_each_pair's_order": {"agree": 1, "disagree": 0}, "mean_difference": 0.08, "mean_absolute_difference_as_percent_of_the_mean_size": 7.7, "mean_absolute_difference_in_changes_between_members_as_percent_of_their_mean_size": 0.0}, "RPBE against rev-vdW-DF2": {"on_each_member's_sign": {"agree": 2, "disagree": 0}, "on_each_pair's_order": {"agree": 0, "disagree": 0, "too_close_to_tell": 1}, "mean_difference": 0.3, "mean_absolute_difference_as_percent_of_the_mean_size": 28.8, "mean_absolute_difference_in_changes_between_members_as_percent_of_their_mean_size": 133.3}}}]}